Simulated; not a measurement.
{"formula": "La2RhAgBi4", "space_group": "P-4m2", "property": "optical response and colour of a metal", "method": {"name": "r²SCAN+rVV10", "program": "dft", "known_error": "In our tests on 21 metals, its reflectance near 633 nm missed the measured one by 4 percentage points in the median, but by 19 to 28 in copper, TiN and AuAl₂, and in an earlier test by 38 in VN."}, "notes": ["The spectrum is that of independent particles, without local fields or spin–orbit coupling. The free electrons' damping isn't calculated, but taken as 0.1 eV. The transitions between bands are smeared by 0.1 eV, and their lifetimes, which would smooth peaks and dips, are left out.", "A reflectance is a flat surface's at normal incidence, and the colour is that of its mirror reflection in daylight. They and ε are means over polarisations. The film is free-standing and has that mean ε, and the sunlight is AM1.5G. The sphere is far smaller than the wavelength, and a value for a range is a mean over photon energy. The dip is the lowest clear local minimum from 390 to 750 nm, and its place is only rough.", "r²SCAN+rVV10 misplaces the f levels of La, so the transitions from or to them are unreliable.", "The lowest plasmon is taken as the first energy at which ε₁ rises through zero with an ε₂ under 2, or under 5 if that zero is sharp. The strongest peak of energy loss can lie far higher. Over 8 eV ε₁ often grazes zero, so the plasmon can be many eV wide, and another zero could have counted. Its energy hasn't been tested against measurement."], "structure": {"cell": {"a": 4.662, "c": 10.043}, "sites": [["La", "2g", 0, 0.5, 0.2393], ["Rh", "1a", 0, 0, 0], ["Ag", "1b", 0.5, 0.5, 0], ["Bi", "1c", 0.5, 0.5, 0.5], ["Bi", "1d", 0, 0, 0.5], ["Bi", "2g", 0, 0.5, 0.8433]], "relaxed_in": "r²SCAN+rVV10", "starting_structure": "a calculated one from the Open Quantum Materials Database"}, "values": {"unscreened_plasma_energy_of_free_electrons_eV": 3.7, "least_unscreened_plasma_energy_over_polarisations_eV": 2.13, "polarisation_of_plasmon_and_onset": "across c", "lowest_plasmon_eV": 12.51, "interband_onset_eV": null, "reflectance_percent": {"450 nm": 42, "550 nm": 49, "633 nm": 50, "650 nm": 49}, "permittivity_at_633_nm": {"ε1": -0.37, "ε2": 14}, "dip_in_reflectance": {"wavelength_nm": 480, "reflectance_percent": 42}, "interband_ε2": {"0.5 eV": 100, "0.75 eV": 55, "1 eV": 24, "1.25 eV": 15, "1.5 eV": 12, "2 eV": 14, "3 eV": 11, "5 eV": 7.4}, "plasmonic_quality_−ε1/ε2_at_633_nm": 0.03, "colour_CIELAB": {"L*": 75, "a*": 1, "b*": 7, "C*": 7}, "sunlight_absorbed_by_an_opaque_piece_percent": 42, "daylight_through_a_10_nm_film_percent": 36, "width_of_hyperbolic_range_eV": 0.0, "absorption_of_a_small_sphere_in_water_um2_per_um3": {"400 to 700 nm": 19, "700 to 1350 nm": 7.0}, "mean_interband_ε2_from_800_to_2500_nm": 36}, "ground_state": {"method": "r²SCAN+rVV10", "program": "dft", "energy_above_hull_meV_per_atom": 85, "magnetic_order": "none"}, "notes_on_the_results": {"notes": ["The free electrons' plasma energy is 3.70 eV (4.3 across c and 2.1 along c). The plasmon is given for light polarised across c, where the crystal conducts best. That polarisation's ε₁ first rises through zero at 2.56 eV, but with an ε₂ of 9.8 that is too damped to count as a plasmon. The lowest zero that is sharp, or has little loss, is the plasmon at 12.51 eV.", "For light polarised across c, the ε₂ of the transitions between bands is already over 1 at 0.3 eV, the lowest energy that is looked at, so no onset is given. A clear window, in which it stays under 1 just above the plasmon, is looked for only where the plasmon lies under 5 eV.", "At 633 nm, by axis, ε is −4.1 + 15i across c and 7.0 + 13i along c. Depending on the polarisation, it reflects 55% across c and 41% along c, a contrast of 14 points.", "The absorption of a small sphere of it in water has no strong, clear peak between 0.5 and 5 eV, but rises to 71 μm² per μm³ by 5 eV. The sphere's plasmon needs ε₁ near −3.5 and a small ε₂.", "From 1.24 eV to 2.56 eV, ε₁ is negative for one polarisation and positive for another, and that is the widest of several such stretches. But to count as hyperbolic it has to be larger in size than ε₂ in both, and no such range is 0.05 eV wide. Within that stretch it comes nearest at 1.71 eV, where ε is −6.3 + 11i across c and 6.4 + 12i along c."]}, "run_times": {"this_property": ["r²SCAN+rVV10 single point with independent-particle optics (8 atoms, 294 k-points, 147-point k-mesh for the optics, 150 bands, k·p interpolation between the k-points): 1.9 min on 4 vCPUs (AMD EPYC)."]}}